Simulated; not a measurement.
{"formula": "C8H16Cl2O4Pu", "space_group": "P-1", "property": "Bader charges", "method": {"name": "r²SCAN+rVV10, with Bader's analysis of the density", "program": "our DFT code", "known_error": "In our tests on over 100 crystals, our DFT code's and VASP's mean charges of an element differed by 0.01 e in the median, and by about 0.3 e at most, in perchlorates, where our DFT code's match a calculation with all the electrons."}, "notes": ["Sites are numbered by element in the order of the structure's list, and are given only where an element's atoms differ by 0.05 e or more.", "A Bader charge is not an oxidation state: in a salt it's usually smaller, and in an alloy it also counts how the atoms share the space.", "Our own script averages the atoms' charges, and gives any maximum of the density on a bond between two like atoms of a non-metal or metalloid to those atoms.", "The values leave out spin–orbit coupling.", "The remaining notes are on the crystal's structure and ground state.", "A partly filled 5f shell has several states in r²SCAN, and a calculation can end in one that is up to 0.1 eV per atom above the lowest, with another gap and another ranking of the magnetic orders.", "r²SCAN puts the filled 5f levels of plutonium too high and the empty ones too low, so the real gap may be much wider than r²SCAN's.", "r²SCAN+rVV10 can choose the wrong magnetic order, or give one to a crystal that really has none."], "caution": "The crystal's structure or ground state is in some doubt; see the notes after the results.", "values": {"mean_charges_e": {"Pu": 2.67, "H": 0.04, "C": 0.21, "O": -0.94, "Cl": -0.65}, "charges_of_unlike_sites_e": {"H1": 0.04, "H2": 0.05, "H3": 0.03, "H4": 0.06, "H5": 0.05, "H6": 0.05, "H7": 0.05, "H8": 0.02, "H9": 0.01, "H10": 0.06, "H11": 0.04, "H12": 0.05, "H13": 0.04, "H14": 0.03, "H15": 0.01, "H16": 0.07, "C1": 0.42, "C2": -0.01, "C3": 0.42, "C4": 0.4, "C5": 0.02, "C6": 0.0, "C7": 0.43, "C8": 0.02, "O1": -1.09, "O2": -0.78, "O3": -1.11, "O4": -0.77}, "mean_basin_volumes_Å3": {"Pu": 14.8, "H": 6.7, "C": 8.4, "O": 14.1, "Cl": 32.1}}, "structure": {"cell": {"a": 6.943, "b": 9.521, "c": 10.142, "alpha": 77.58, "beta": 79.01, "gamma": 80.23}, "sites": [["Pu", "2i", 0.1128, 0.3634, 0.1929], ["H", "2i", 0.0484, 0.1511, 0.6621], ["H", "2i", 0.0442, 0.1782, 0.8307], ["H", "2i", 0.098, 0.0446, 0.0684], ["H", "2i", 0.0693, 0.6109, 0.4185], ["H", "2i", 0.2159, 0.9878, 0.2165], ["H", "2i", 0.259, 0.4765, 0.4802], ["H", "2i", 0.2514, 0.8902, 0.6022], ["H", "2i", 0.2736, 0.7953, 0.3948], ["H", "2i", 0.3127, 0.9721, 0.8643], ["H", "2i", 0.3244, 0.7724, 0.7526], ["H", "2i", 0.3439, 0.3105, 0.7345], ["H", "2i", 0.3864, 0.0577, 0.6923], ["H", "2i", 0.4297, 0.5487, 0.7253], ["H", "2i", 0.4403, 0.6637, 0.4798], ["H", "2i", 0.4586, 0.7753, 0.1768], ["H", "2i", 0.4919, 0.4581, 0.8882], ["C", "2i", 0.0735, 0.0154, 0.1802], ["C", "2i", 0.0671, 0.0969, 0.7661], ["C", "2i", 0.2273, 0.5725, 0.4022], ["C", "2i", 0.2348, 0.8726, 0.7136], ["C", "2i", 0.27, 1.0039, 0.7625], ["C", "2i", 0.3603, 0.6886, 0.3931], ["C", "2i", 0.4805, 0.5434, 0.2207], ["C", "2i", 0.4968, 0.3147, 0.7433], ["O", "2i", 0.0271, 0.8562, 0.7675], ["O", "2i", 0.0943, 0.5675, 0.7025], ["O", "2i", 0.2746, 0.5282, 0.2706], ["O", "2i", 0.3194, 0.2927, 0.0891], ["Cl", "2i", 0.1199, 0.6297, 0.0072], ["Cl", "2i", 0.2634, 0.2037, 0.4089]], "relaxed_in": "r²SCAN+rVV10", "starting_structure": "a measured one from the Crystallography Open Database"}, "ground_state": {"method": "r²SCAN+rVV10", "program": "our DFT code", "energy_above_hull_meV_per_atom": 180, "magnetic_order": "ferromagnetic", "kind_of_order_is_decided_in_this_method": false}, "notes_on_the_results": {"notes": ["The basins leave out 3% of the cell, where the density is under 0.001 electrons per bohr³.", "The remaining notes are on the crystal's structure and ground state.", "Its volume ends 5% smaller than in the measured structure from which it began. The calculation leaves out thermal and zero-point expansion.", "The ground state's moments on plutonium are the spins alone, without the orbital moments that spin–orbit coupling brings. The real moments on plutonium, and their order, may be quite different, or they may vanish.", "The magnetic order is undecided, since the lowest states are too close to rank with confidence."]}, "run_times": {"this_property": ["Our DFT code, r²SCAN+rVV10 single point with Bader charges (62 atoms, 64 k-points, spin-polarised): 3.3 min on 16 vCPUs (AMD EPYC)."]}}